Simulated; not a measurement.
{"formula": "NaGd2RuO6", "space_group": "P2_1/c", "property": "band gap", "method": {"name": "HSE06, without phonons or spin–orbit coupling", "program": "dft", "known_error": "In our one test on a magnet of a 4d or 5d metal HSE06's gap was about 2 eV wider than the measured one, and in 44 magnetic insulators of 3d metals it missed by 0.7 eV on average."}, "notes": ["Whether the gap is direct is judged in the zone of the magnetic cell, which is twice as large as the crystal's primitive cell and folds its bands.", "Excitations within a partly filled d shell can absorb light far below this gap.", "HSE06 with spin–orbit coupling isn't set up here for magnets.", "The remaining notes are on the crystal's structure and ground state.", "r²SCAN can choose the wrong magnetic order, or give one to a crystal that really has none."], "caution": "The crystal's structure or ground state is in some doubt; see the notes after the results.", "values": {"band_gap_eV": 2.75, "gap_type": "indirect", "least_direct_gap_eV": 2.81, "band_gap_with_spin_orbit_eV": null}, "structure": {"cell": {"a": 5.414, "b": 5.839, "c": 9.432, "beta": 123.83}, "sites": [["Na", "2a", 0, 0, 0], ["Gd", "4e", 0.2213, 0.0742, 0.745], ["Ru", "2d", 0.5, 0, 0.5], ["O", "4e", 0.1501, 0.1717, 0.4459], ["O", "4e", 0.2624, 0.7171, 0.4235], ["O", "4e", 0.402, 0.0588, 0.2703]], "relaxed_in": "r²SCAN", "starting_structure": "a guess, made by putting other elements into another crystal's structure, and relaxing or resizing it with learned potentials"}, "ground_state": {"method": "r²SCAN", "program": "dft", "energy_above_hull_meV_per_atom": 0, "band_gap_eV": 1.44, "magnetic_order": "antiferromagnetic"}, "notes_on_the_results": {"notes": ["The remaining notes are on the crystal's structure and ground state.", "The ground state leaves out spin–orbit coupling, which is strong on Ru, and can change or remove the moments, and with them the order and any gap."]}, "run_times": {"this_property": ["HSE06 single point with band energies (40 atoms, 18 k-points, bands at 7 k-points, spin-polarised): 85 s on 32 vCPUs (Intel Xeon)."]}}